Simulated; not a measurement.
{"formula": "Na2B8O13", "space_group": "P2_1/c", "property": "relaxed structure and ground state", "method": {"name": "r²SCANh", "program": "dft", "in_general": "The crystal is relaxed with density functional theory in a plane-wave PAW code, using r²SCANh, a hybrid of r²SCAN with a tenth of exact exchange, with spin. DFT starts from a learned potential's guess (PET-MAD or PET-OMat) where that lies near the starting structure, and from the starting structure too where the guess goes far. A few collinear magnetic orders are tried wherever a moment survives, and the relaxation keeps the starting symmetry unless such an order lowers it. All this is at 0 K, for perfectly ordered crystals, without zero-point energy, spin–orbit coupling, a Hubbard U or long-range dispersion forces. Here r²SCAN relaxes each crystal first and searches its magnetic orders. r²SCANh then relaxes it again on a coarser k-mesh, and its energy is corrected to the usual mesh by the change that r²SCAN shows between the two. That leaves an error of about 2 meV per atom in an insulator, and up to 20 in a metal. Where both functionals give a crystal no moments and a gap of over 0.15 eV, and r²SCAN shows that the coarser mesh displaces its structure, that is corrected in the same way."}, "values": {"volume_Å3_per_atom": 10.39, "density_g_per_cm3": 2.36, "formation_energy_eV_per_atom": -2.588, "band_gap_eV": 7.09, "least_direct_gap_eV": 7.09, "magnetic_order": "none"}, "structure": {"cell": {"a": 8.368, "b": 17.757, "c": 6.491, "beta": 97.54}, "sites": [["Na", "4e", 0.0246, 0.1355, 0.4028], ["Na", "4e", 0.4249, 0.6, 0.4559], ["B", "4e", 0.0238, 0.6727, 0.5179], ["B", "4e", 0.1854, 0.0817, 0.927], ["B", "4e", 0.1958, 0.0118, 0.5812], ["B", "4e", 0.2296, 0.2171, 0.9109], ["B", "4e", 0.2593, 0.5059, 0.7329], ["B", "4e", 0.2609, 0.7461, 0.9645], ["B", "4e", 0.3137, 0.6088, 0.9883], ["B", "4e", 0.4719, 0.2021, 0.4405], ["O", "4e", 0.037, 0.1033, 0.0127], ["O", "4e", 0.0652, 0.2299, 0.9082], ["O", "4e", 0.141, 0.0627, 0.7086], ["O", "4e", 0.17, 0.6893, 0.4541], ["O", "4e", 0.187, 0.0349, 0.3757], ["O", "4e", 0.2029, 0.6757, 0.958], ["O", "4e", 0.2476, 0.5588, 0.1345], ["O", "4e", 0.2737, 0.0214, 0.0414], ["O", "4e", 0.2946, 0.1486, 0.9317], ["O", "4e", 0.3116, 0.217, 0.3908], ["O", "4e", 0.3266, 0.574, 0.7886], ["O", "4e", 0.425, 0.7403, 0.4825], ["O", "4e", 0.4724, 0.6326, 0.087]], "relaxed_in": "r²SCANh", "starting_structure": "a measured one from the Crystallography Open Database", "before_relaxation": {"space_group": "P2_1/c", "cell": {"a": 8.429, "b": 17.796, "c": 6.542, "beta": 96.49}, "sites": [["Na", "4e", 0.0367, 0.1374, 0.4181], ["Na", "4e", 0.4234, 0.5994, 0.459], ["B", "4e", 0.0231, 0.6733, 0.5148], ["B", "4e", 0.1859, 0.0818, 0.9384], ["B", "4e", 0.199, 0.0115, 0.5938], ["B", "4e", 0.2327, 0.216, 0.9183], ["B", "4e", 0.2561, 0.5058, 0.7429], ["B", "4e", 0.2626, 0.7448, 0.9731], ["B", "4e", 0.3181, 0.6079, 0.9918], ["B", "4e", 0.4724, 0.2023, 0.4463], ["O", "4e", 0.0363, 0.1046, 0.0232], ["O", "4e", 0.0693, 0.2287, 0.9068], ["O", "4e", 0.1474, 0.0622, 0.7236], ["O", "4e", 0.171, 0.691, 0.4608], ["O", "4e", 0.1824, 0.0334, 0.3888], ["O", "4e", 0.2062, 0.6745, 0.969], ["O", "4e", 0.2563, 0.5578, 0.1435], ["O", "4e", 0.2702, 0.0218, 0.0526], ["O", "4e", 0.2964, 0.148, 0.9417], ["O", "4e", 0.3143, 0.2179, 0.403], ["O", "4e", 0.3257, 0.573, 0.7921], ["O", "4e", 0.4237, 0.7405, 0.4891], ["O", "4e", 0.4761, 0.6324, 0.0766]]}}, "measured": ["The calculation began from the structure of COD 8103738 (Zeitschrift fuer Kristallographie (149,1979-) 217 444 2002)."], "notes_on_the_results": {"notes": ["Relaxed Na₂B₈O₁₃: space group P2_1/c, 92 atoms in the primitive cell, 10.39 Å³ per atom, 2.36 g/cm³", "Neighbours: Na1 has 8 O at 2.27 to 2.82 Å. Na2 has 8 O at 2.45 to 2.88 Å. B1, B3, B4, B5, B6 and B8 have 3 O at 1.33 to 1.39 Å. B2 and B7 have 4 O at 1.45 to 1.50 Å. O1, O2, O3, O11, O12 and O13 have 2 B at 1.34 to 1.48 Å (117 to 134° apart) and 1 Na at 2.41 to 2.61 Å. O4, O7 and O8 have 2 B at 1.35 to 1.46 Å (122 to 132° apart) and 2 Na at 2.51 to 2.88 Å. O5 has 2 B at 1.38 and 1.39 Å (121° apart) and 1 Na at 2.27 Å. O6 and O9 have 2 B (1 at 1.33 to 1.34 and 1 at 1.50 Å) (119 to 121° apart) and 1 Na at 2.32 to 2.52 Å. O10 has 2 B at 1.36 and 1.37 Å (129° apart) and 1 Na at 2.81 Å. The shortest Na–B distance is 2.79 Å and Na–Na 3.78 Å.", "Formation energy: −2.588 eV per atom, from bcc Na (space group Im-3m), α-rhombohedral B (space group R-3m) and O₂ molecules.", "Magnetism: no moments.", "r²SCAN had relaxed the crystal to 10.45 Å³ per atom.", "Band gap (r²SCANh): 7.09 eV, direct, at Γ. On this structure r²SCAN's gap is 6.20 eV, and direct."]}, "run_times": {"this_calculation": ["The learned potential PET-MAD, first guess at the structure, which DFT may not use (92 atoms): 47 s on 4 vCPUs (AMD EPYC).", "r²SCAN single point, 4 runs (92 atoms): from 13 s (6 k-points) to 46 s (48 k-points) on 16 vCPUs, summing to 2.1 min.", "r²SCAN relaxation (92 atoms, 12 k-points, 7 steps): 67 s on 16 vCPUs (Intel Xeon).", "r²SCANh relaxation (92 atoms, 6 k-points, 6 steps): 68 s on 32 vCPUs (AMD EPYC).", "r²SCAN single point with band energies, 2 runs (92 atoms, 12 k-points): 22 s (bands at 5 k-points) and 48 s (bands at 42 k-points) on 16 vCPUs (Intel Xeon).", "r²SCANh single point (92 atoms, 6 k-points): 33 s on 32 vCPUs (Intel Xeon).", "Together these used 2.1 vCPU-hours."]}}